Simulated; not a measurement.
{"formula": "YScO3", "space_group": "R-3", "property": "refractive index and optical absorption", "method": {"name": "r²SCAN by independent particles, moved to HSE06's gap, without excitons, local fields, phonons or spin–orbit coupling", "program": "dft", "known_error": "In our tests on 54 crystals with direct gaps over 1.2 eV, it missed the refractive index measured below the gap by 3% on average, while Abbe numbers were about a quarter too high, and absorption near the edge was often only half the measured."}, "notes": ["The onsets share the error of HSE06's gap. In our tests on 19 crystals other than halides to which it gave over 6 eV, HSE06 missed the measured gap, mostly an edge of absorption, by 0.65 eV on average, and was usually too narrow.", "Coordinates of k are in the reciprocal axes of the conventional cell.", "The remaining notes are on the crystal's structure and ground state.", "The gap in r²SCAN is typically 20 to 30% too narrow, by our tests."], "caution": "The crystal's structure or ground state is in some doubt; see the notes after the results.", "values": {"refractive_index_at_long_wavelengths": 1.95, "electronic_permittivity": 3.8, "refractive_index_at_589_nm": 1.98, "refractive_index_at_589_nm_by_polarisation": {"across c": 2.0, "along c": 1.94}, "birefringence_at_long_wavelengths": 0.053, "birefringence_at_589_nm": 0.056, "abbe_number": 43, "onset_of_direct_absorption_at_1_per_μm_eV": 6.34, "onset_above_band_gap_eV": 0.13, "onset_of_direct_absorption_at_10_per_μm_eV": 6.48, "direct_absorption_at_589_nm_per_μm": 0, "efficiency_of_an_ideal_solar_cell_0.5_μm_thick_by_direct_absorption_percent": 0.0}, "structure": {"cell": {"a": 5.542, "c": 14.709}, "sites": [["Y", "6c", 0, 0, 0.1376], ["Sc", "6c", 0, 0, 0.3521], ["O", "18f", 0.0211, 0.3056, 0.253]], "relaxed_in": "r²SCAN", "starting_structure": "a calculated one from the Open Quantum Materials Database"}, "ground_state": {"method": "r²SCAN", "program": "dft", "energy_above_hull_meV_per_atom": 61, "magnetic_order": "none"}, "notes_on_the_results": {"notes": ["Every transition is moved up by 1.22 eV, which makes the least direct gap 6.34 eV, as in HSE06. The band gap in HSE06 is 6.21 eV, and without phonons nothing is absorbed between the two.", "The transition across r²SCAN's least direct gap, at a point near k = (0.5, −0.14, 0.22), is weak: its Kane energy 2|p|²/m is 0.11 eV, as a mean over polarisations (0.16 across c and 0.00 along c). The first transition at that point whose mean Kane energy is 1 eV or more lies 2.09 eV higher.", "Up to 13 eV, the mean ε₂, smoothed, has peaks of 6.0 at 8.0 eV, 6.8 at 9.9 eV and 4.7 at 11.8 eV.", "The remaining notes are on the crystal's structure and ground state.", "Another structure of this formula, one from the Materials Project in space group Pnma, lies 46 meV per atom below the crystal."]}, "run_times": {"this_property": ["HSE06 single point with band energies (10 atoms, 50 k-points, bands at 5 k-points): 9 s on 16 vCPUs (AMD EPYC).", "r²SCAN single point with independent-particle optics, 2 runs (10 atoms, 5×5×5 k-mesh): 8 s (1 k-point for the optics, 39 empty bands) and 3.1 min (50 empty bands) on 4 vCPUs (AMD EPYC).", "Together these used 15 vCPU-minutes."]}}